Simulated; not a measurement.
{"formula": "MgTi2O5", "space_group": "Cmcm", "property": "surface energy and band edges", "of": {"face": "(0 0 1)", "termination": "half a plane of MgO, with O at 1.37 Å beneath it as cut"}, "method": {"name": "r²SCAN on a slab, with HSE06 for the band edges that are marked so", "program": "dft", "known_error": "In our tests on ten faces, ionisation energies were on average 0.4 eV off in HSE06 and 0.8 in r²SCAN, and up to 1.1 and 1.7 too low (MgO), and seven faces' affinities 0.3 and 0.4 eV off on average, and up to 0.9 and 1.2; the surface energy is untested."}, "notes": ["The cut leaves half of one plane on each side, and a face that ends in a whole plane can have very different values.", "The cut breaks 11.0 Mg–O (2.00 to 2.20 Å) and 5.5 Ti–O (2.00 Å) bonds per nm², for the two new faces together.", "The slab is bare and stoichiometric. A learned potential (PET-OMat) chose its cut and starting positions, from which r²SCAN relaxed it, with its middle held. A reconstruction may have been missed.", "The remaining notes are on the crystal's structure and ground state.", "In a wide-gap oxide of Ti, V, Nb, Ta, Mo or W, the gap in r²SCAN is typically 0 to 15% below the measured edge of absorption, by our tests."], "values": {"surface_energy_J_per_m2": 1.07, "ionisation_energy_eV": 6.35, "electron_affinity_eV": 3.08, "ionisation_energy_hse06_eV": 7.07, "electron_affinity_hse06_eV": 2.59, "gap_at_face_eV": 3.26, "tensile_surface_stress_averaged_over_directions_N_per_m": 0.3, "outer_atoms_move_out_from_slab_middle_A": {"Mg": -0.21, "O": -0.11}}, "structure": {"cell": {"a": 3.728, "b": 9.724, "c": 10.015}, "sites": [["Mg", "4c", 0, 0.196, 0.25], ["Ti", "8f", 0, 0.1328, 0.5672], ["O", "4c", 0, 0.7833, 0.25], ["O", "8f", 0, 0.0465, 0.113], ["O", "8f", 0, 0.3137, 0.0623]], "relaxed_in": "r²SCAN", "starting_structure": "a calculated one from the Materials Project", "slab": {"atoms": 96, "thickness_A": 30.0, "surface_cell": {"a": 3.73, "b": 9.72, "gamma": 90.0}}}, "ground_state": {"method": "r²SCAN", "program": "dft", "energy_above_hull_meV_per_atom": 0, "magnetic_order": "none"}, "notes_on_the_results": {"notes": ["Another cut of this face gives 1.05 J/m², as the mean of its two sides."]}, "run_times": {"this_property": ["The learned potential PET-OMat, first guess at the structure, which DFT may not use (16 atoms): 10 s on 4 vCPUs (Intel Xeon).", "The learned potential PET-OMat, screening and relaxations of candidate slabs, 4 runs: from 44 s (at most 128 atoms, 1 face) to 4.0 min (at most 128 atoms, 13 faces) on 16 vCPUs, summing to 9.2 min.", "r²SCAN relaxation in a fixed cell, 8 runs (cell with vacuum): from 68 s (32 atoms, 25 k-points, 4 steps) to 12 min (144 atoms, 4 k-points, 6 steps) on 16 vCPUs, summing to 34 min.", "r²SCAN single point, 12 runs (cell with vacuum): from 21 s (48 atoms, 36 k-points) to 2.6 min (144 atoms, 6 k-points) on 16 vCPUs, summing to 11 min.", "r²SCAN single point, 5 runs: from 4 s (16 atoms, 108 k-points) to 16 s (32 atoms, 16 k-points, cell with vacuum) on 4 vCPUs (AMD EPYC), summing to 56 s.", "r²SCAN single point with band energies, 4 runs (cell with vacuum): from 65 s (48 atoms, 36 k-points, bands at 43 k-points) to 4.2 min (96 atoms, 18 k-points, bands at 21 k-points) on 16 vCPUs (AMD EPYC), summing to 12 min.", "r²SCAN single point with band energies, 2 runs (16 atoms, bands at 1 k-point): 4 s (30 k-points) and 5 s (54 k-points) on 4 vCPUs (AMD EPYC).", "HSE06 single point with band energies (16 atoms, 30 k-points, bands at 3 k-points): 68 s on 16 vCPUs (Intel Xeon).", "HSE06 single point, 3 runs (cell with vacuum): from 4.0 min (32 atoms, 16 k-points) to 40 min (64 atoms, 4 k-points) on 16 vCPUs, summing to 57 min.", "HSE06 single point (96 atoms, 4 k-points, cell with vacuum): 26 min on 32 vCPUs (AMD EPYC).", "Together these used 47 vCPU-hours.", "These runs were for 4 cuts of its faces together."]}}